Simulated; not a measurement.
{"formula": "CoTiO3", "space_group": "R-3", "property": "the electronic and static permittivities, Born charges and optical vibrations at Γ", "method": {"name": "the dielectric response, starting from the crystal as relaxed in r²SCAN+U (U = 2.3 eV on Co and 1.4 eV on Ti)", "program": "our DFT code", "run_in": "r²SCAN+U, with HSE06's ε∞", "as_run": ["Our DFT code calculated the vibrations at Γ and the Born charges in r²SCAN+U, from the forces and the Berry phases with atoms moved, for the relaxed crystal, in its magnetic order. Perturbation theory here doesn't take that functional with spin, so the electronic permittivity is HSE06's, on the same structure. In our tests HSE06's electronic permittivity was 5% below the measured one in MnO, and 7 to 25% below PBEsol+U's in four oxides."], "by_quantity": ["birefringence: HSE06, on the structure from r²SCAN+U, of the electrons alone, at long wavelengths; in size", "electronic permittivity: HSE06, on the structure from r²SCAN+U", "refractive index: HSE06, on the structure from r²SCAN+U, of the electrons alone, at long wavelengths"], "in_general": "Perturbation theory gives the electronic permittivity and, except in most magnets, the Born charges. Where it can't take the ground state's functional, another stands in. Harmonic vibrations give the ions' part. Against measurements, r²SCAN's electronic permittivity was typically 5% off (HSE06's 2%), at worst 31% high or 66% low, and the top frequency 3%. Across 120 crystals, r²SCAN's static permittivity was typically 4% off below 20, and 21% above. Our DFT code gives the electrons' response and force constants. A repeat uses VASP. Our own scripts take slopes where runs give only forces or Berry phases, impose symmetry and sum rules, find the modes, and apply Gonze and Lee's formulas."}, "notes": ["Our DFT code calculated the vibrations at Γ and the Born charges in r²SCAN+U, from the forces and the Berry phases with atoms moved, for the relaxed crystal, in its magnetic order. Perturbation theory here doesn't take that functional with spin, so the electronic permittivity is HSE06's, on the same structure. In our tests HSE06's electronic permittivity was 5% below the measured one in MnO, and 7 to 25% below PBEsol+U's in four oxides."], "values": {"electronic_permittivity": "5.16 (in HSE06, on the structure from r²SCAN+U)", "static_permittivity": 19.7, "refractive_index": "2.271 (in HSE06, on the structure from r²SCAN+U)", "birefringence": "0.173 (in HSE06, on the structure from r²SCAN+U)", "lowest_optical_vibration_at_Γ_in_cm⁻¹": "166 (in r²SCAN+U)", "highest_vibration_at_Γ_without_the_longitudinal_shift_in_cm⁻¹": "694 (in r²SCAN+U)", "highest_vibration_at_Γ_with_the_longitudinal_shift_in_cm⁻¹": 774}, "structure": {"cell": {"a": 5.08, "c": 13.897}, "sites": [["Co", "6c", 0, 0, 0.1432], ["Ti", "6c", 0, 0, 0.3546], ["O", "18f", 0.0183, 0.3719, 0.9208]], "relaxed_in": "r²SCAN+U (U = 2.3 eV on Co and 1.4 eV on Ti)", "starting_structure": "a measured one from the Crystallography Open Database"}, "notes_on_the_results": {"notes": ["Electronic permittivity ε∞, with the ions held: 5.42 in the plane of a and b and 4.64 along c, with a mean of 5.16. Well below the gap and above the vibrations, the mean gives a refractive index of 2.271, and the birefringence is 0.173, with the lower index for a field along c.", "Born charges in e, as means over directions: Co +2.45 (principal values +2.30, +2.30 and +2.75), Ti +5.10 (principal values +3.67, +5.81 and +5.81), O −2.52 (principal values −3.67, −2.48 and −1.40).", "Static permittivity, with the ions free and the cell held: 21.5 in the plane of a and b and 16.2 along c, with a mean of 19.7. Of the 14.6 that the ions add to the mean, 5.89 comes from the vibration at 302 cm⁻¹ (kinetic energy 76% O, 12% Co and 12% Ti), 2.79 from that at 233 cm⁻¹ (53% Co and 44% O) and 2.23 from that at 421 cm⁻¹ (92% O). The lowest vibration that adds 0.1 or more is at 232 cm⁻¹ (48% Co, 39% Ti and 13% O), and adds 0.63. The polar vibrations' mean frequency, weighted by what each adds and taken over inverse squares, is 309 cm⁻¹.", "Optical vibrations at Γ, without the longitudinal shift, run from 166 to 694 cm⁻¹, and number 27. The lowest one's kinetic energy is 87% Co and 12% Ti, and the highest one's 99% O. With the field that a long polar wave brings, the highest frequency in any direction is 774 cm⁻¹, and that vibration's kinetic energy is 68% O and 29% Ti.", "For comparison, the crystal was relaxed again and calculated wholly in PBEsol, with a U of 3.32 eV on Co. Its volume there is 1.8% smaller. That gives a mean electronic permittivity of 6.60 and a static one of 22.8, with the lowest vibration at 166 cm⁻¹."]}, "run_times": {"this_calculation": ["Our DFT code, r²SCAN+U finite-difference Γ-point phonons with their ground state (20 atoms, 81 k-points, spin-polarised): 20 min on 16 vCPUs (AMD EPYC).", "Our DFT code, r²SCAN+U single point with Berry-phase polarisation, 11 runs (20 atoms, 6×6×6 k-mesh, spin-polarised): 60 s to 10 min each on 16 vCPUs, summing to 68 min.", "Our DFT code, HSE06 single point (20 atoms, 25 k-points, spin-polarised): 1.9 min on 16 vCPUs (AMD EPYC).", "Our DFT code, HSE06 DFPT permittivity and Born charges with their ground state (20 atoms, 25 k-points, spin-polarised): 17 min on 32 vCPUs (AMD EPYC).", "Our DFT code, PBEsol+U single point, 4 runs (20 atoms, spin-polarised): from 12 s (32 k-points, light settings) to 18 s (49 k-points) on 4 vCPUs (Intel Xeon), summing to 63 s.", "Our DFT code, PBEsol+U single point (20 atoms, 242 k-points, spin-polarised): 22 s on 16 vCPUs (Intel Xeon).", "Our DFT code, PBEsol+U search for the lowest filling of the orbitals, 2 runs (20 atoms, 16 k-points, spin-polarised, light settings): 8 to 26 s each on 4 vCPUs.", "Our DFT code, PBEsol+U relaxation (20 atoms, 49 k-points, spin-polarised, 7 steps): 1.8 min on 16 vCPUs (Intel Xeon).", "Our DFT code, PBEsol+U single point with band energies, 2 runs (20 atoms, 242 k-points, spin-polarised): 10 s (bands at 29 k-points) and 18 s (bands at 48 k-points) on 16 vCPUs (Intel Xeon).", "Our DFT code, PBEsol+U DFPT Γ-point phonons, permittivity and Born charges with their ground state (20 atoms, 81 k-points, 200-point k-mesh for the field's response in a reduced basis, spin-polarised): 17 min on 16 vCPUs (Intel Xeon).", "Together these used 38 vCPU-hours."]}}